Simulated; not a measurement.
{"material": "amorphous Si₀.₆Hf₀.₄O₁.₄₅N₀.₃₆ on GaN", "family": "amorphous insulators on GaN and silicon carbide", "design": {"channel": "GaN", "host": "Si", "guest": "Hf", "share": 0.4, "nitrogen": 0.2}, "what": "one periodic stack of amorphous Si₀.₆Hf₀.₄O₁.₄₅N₀.₃₆ and GaN(0001), with two interfaces", "formula": "Ga120Hf16H18N136O65Si24", "method": "Quenched from the melt with the learned potential PET-MAD, and partly relaxed in r²SCAN with the channel's inner planes held. The barriers use this stack's line-up, HSE06 edges for the channel, and dielectric-dependent PBE0 edges for the vibrating glass. The channel is two mirrored halves, whose backs are capped with hydrogen and face each other across a gap.", "check_against_measurements": {"summary": "Barriers for holes were compared with 18 photoemission values from three groups, mostly of simple oxides on GaN. A change of insulator within one group's values was 0.63 eV off, against 1.03 eV for predicting no change, but among the metal oxides alone it was hardly better than predicting no change. Barriers for electrons failed the same check (1.6 eV off, no better than no change), and oxynitrides, the interface's own dipole and the other properties are unchecked.", "properties": {"barrier for holes": {"bar": "missed, with an error in a change of 0.63 eV, where 0.5 was allowed and predicting no change gives 1.03", "least_change_taken_as_resolved": "0.65 eV"}}, "failed": {"barrier for electrons": "an error in a change of 1.63 eV, against a bar of 0.50 and 1.60 for predicting no change"}}, "known_limit": "Against 12 measured cases on GaN and SiC, ten of this method's conduction edges were within about 0.8 eV, as often high as low. MgO's was about 3 eV too low, and that of an oxide of Al and Ti 1.5 eV too high. So a change in the barrier for electrons between insulators was no better than predicting none.", "caveats": ["By our own rule, a cell is partly crystallised if its cations' strongest Bragg peak is over half a perfect crystal's. Glassy ones have 0.15 to 0.4 of it, and some lie between.", "The hybrid's gaps of these glasses can miss those of real films by about 2 eV either way. Silica's is 9.9 eV against a measured 8.9 (Afanas'ev and Stesmans, 2000), and MgO's barriers on GaN are 2.3 eV for holes and 0.1 for electrons, against a measured 1.2 and 2.8 (Supardan and colleagues, 2019)."], "against_photoemission": "This very pair wasn't compared. In the check's SiO₂ on GaN, the barrier for holes is within 0.1 eV of the median of 2 series of measurements (whose values span 1.2 eV). Nitrogen moves the valence edge, and this design may miss by another amount.", "quench_ps": 13.8, "partly_crystallised": false, "strongest_bragg_peak_of_the_cations": 0.357, "barriers_ev": {"electrons": 2.732, "holes": 0.419}, "r2scan_gap_at_one_k_point_ev": 1.584, "largest_force_left_ev_angstrom": 0.099, "structure_from_learned_potential": {"lattice_angstrom": [[9.567, 5.524, 0.0], [-9.567, 5.524, 0.0], [0.0, 0.0, 47.199]], "sites_fractional": [["Ga", 0.0006, 0.5018, 0.595], ["Ga", 0.1622, 0.8323, 0.594], ["Ga", 0.0018, 0.0023, 0.5957], ["Ga", 0.1568, 0.3318, 0.5934], ["Ga", 0.3266, 0.6682, 0.5938], ["Ga", 0.3338, 0.1708, 0.5925], ["Ga", 0.5015, 0.499, 0.5959], ["Ga", 0.6627, 0.8332, 0.5936], ["Ga", 0.5012, 0.0042, 0.5878], ["Ga", 0.6663, 0.3337, 0.5953], ["Ga", 0.8355, 0.6716, 0.5947], ["Ga", 0.8329, 0.1685, 0.5949], ["N", 0.1635, 0.6674, 0.5791], ["N", 0.331, 0.0001, 0.5808], ["N", 0.1649, 0.1678, 0.5807], ["N", 0.3333, 0.5001, 0.5831], ["N", 0.4984, 0.8353, 0.58], ["N", 0.5029, 0.3383, 0.58], ["N", 0.6654, 0.6662, 0.5817], ["N", 0.833, 0.999, 0.5819], ["N", 0.6661, 0.1711, 0.5796], ["N", 0.832, 0.5025, 0.5826], ["N", 0.9979, 0.8359, 0.5801], ["N", 0.9917, 0.3347, 0.5792], ["Ga", 0.1657, 0.6664, 0.5389], ["Ga", 0.3315, 0.9995, 0.5387], ["Ga", 0.1656, 0.1662, 0.5394], ["Ga", 0.3336, 0.4995, 0.5401], ["Ga", 0.4998, 0.8324, 0.5384], ["Ga", 0.5013, 0.3348, 0.5392], ["Ga", 0.6667, 0.6659, 0.5397], ["Ga", 0.8342, 0.0002, 0.54], ["Ga", 0.6684, 0.1691, 0.5385], ["Ga", 0.8338, 0.5005, 0.5402], ["Ga", 0.9995, 0.8337, 0.5393], ["Ga", 0.9985, 0.3339, 0.5389], ["N", 0.0, 0.5, 0.5259], ["N", 0.1667, 0.8333, 0.5259], ["N", 0.0, 0.0, 0.5259], ["N", 0.1667, 0.3333, 0.5259], ["N", 0.3333, 0.6667, 0.5259], ["N", 0.3333, 0.1667, 0.5259], ["N", 0.5, 0.5, 0.5259], ["N", 0.6667, 0.8333, 0.5259], ["N", 0.5, 0.0, 0.5259], ["N", 0.6667, 0.3333, 0.5259], ["N", 0.8333, 0.6667, 0.5259], ["N", 0.8333, 0.1667, 0.5259], ["Ga", 0.0, 0.5, 0.4844], ["Ga", 0.1667, 0.8333, 0.4844], ["Ga", 0.0, 0.0, 0.4844], ["Ga", 0.1667, 0.3333, 0.4844], ["Ga", 0.3333, 0.6667, 0.4844], ["Ga", 0.3333, 0.1667, 0.4844], ["Ga", 0.5, 0.5, 0.4844], ["Ga", 0.6667, 0.8333, 0.4844], ["Ga", 0.5, 0.0, 0.4844], ["Ga", 0.6667, 0.3333, 0.4844], ["Ga", 0.8333, 0.6667, 0.4844], ["Ga", 0.8333, 0.1667, 0.4844], ["N", 0.1667, 0.6667, 0.4708], ["N", 0.3333, 1.0, 0.4708], ["N", 0.1667, 0.1667, 0.4708], ["N", 0.3333, 0.5, 0.4708], ["N", 0.5, 0.8333, 0.4708], ["N", 0.5, 0.3333, 0.4708], ["N", 0.6667, 0.6667, 0.4708], ["N", 0.8333, 1.0, 0.4708], ["N", 0.6667, 0.1667, 0.4708], ["N", 0.8333, 0.5, 0.4708], ["N", 0.0, 0.8333, 0.4708], ["N", 1.0, 0.3333, 0.4708], ["Ga", 0.1667, 0.6667, 0.4294], ["Ga", 0.3333, 1.0, 0.4294], ["Ga", 0.1667, 0.1667, 0.4294], ["Ga", 0.3333, 0.5, 0.4294], ["Ga", 0.5, 0.8333, 0.4294], ["Ga", 0.5, 0.3333, 0.4294], ["Ga", 0.6667, 0.6667, 0.4294], ["Ga", 0.8333, 1.0, 0.4294], ["Ga", 0.6667, 0.1667, 0.4294], ["Ga", 0.8333, 0.5, 0.4294], ["Ga", 0.0, 0.8333, 0.4294], ["Ga", 1.0, 0.3333, 0.4294], ["N", 0.0, 0.5, 0.4158], ["N", 0.1667, 0.8333, 0.4158], ["N", 0.0, 0.0, 0.4158], ["N", 0.1667, 0.3333, 0.4158], ["N", 0.3333, 0.6667, 0.4158], ["N", 0.3333, 0.1667, 0.4158], ["N", 0.5, 0.5, 0.4158], ["N", 0.6667, 0.8333, 0.4158], ["N", 0.5, 0.0, 0.4158], ["N", 0.6667, 0.3333, 0.4158], ["N", 0.8333, 0.6667, 0.4158], ["N", 0.8333, 0.1667, 0.4158], ["Ga", 0.0, 0.5, 0.3744], ["Ga", 0.1667, 0.8333, 0.3744], ["Ga", 0.0, 0.0, 0.3744], ["Ga", 0.1667, 0.3333, 0.3744], ["Ga", 0.3333, 0.6667, 0.3744], ["Ga", 0.3333, 0.1667, 0.3744], ["Ga", 0.5, 0.5, 0.3744], ["Ga", 0.6667, 0.8333, 0.3744], ["Ga", 0.5, 0.0, 0.3744], ["Ga", 0.6667, 0.3333, 0.3744], ["Ga", 0.8333, 0.6667, 0.3744], ["Ga", 0.8333, 0.1667, 0.3744], ["N", 0.1667, 0.6667, 0.3608], ["N", 0.3333, 1.0, 0.3608], ["N", 0.1667, 0.1667, 0.3608], ["N", 0.3333, 0.5, 0.3608], ["N", 0.5, 0.8333, 0.3608], ["N", 0.5, 0.3333, 0.3608], ["N", 0.6667, 0.6667, 0.3608], ["N", 0.8333, 1.0, 0.3608], ["N", 0.6667, 0.1667, 0.3608], ["N", 0.8333, 0.5, 0.3608], ["N", 0.0, 0.8333, 0.3608], ["N", 1.0, 0.3333, 0.3608], ["H", 0.3333, 1.0, 0.3392], ["H", 0.1667, 0.1667, 0.3392], ["H", 0.3333, 0.5, 0.3392], ["H", 0.5, 0.8333, 0.3392], ["H", 0.6667, 0.6667, 0.3392], ["H", 0.6667, 0.1667, 0.3392], ["H", 0.8333, 0.5, 0.3392], ["H", 0.0, 0.8333, 0.3392], ["H", 1.0, 0.3333, 0.3392], ["Ga", 0.0013, 0.5082, 0.0001], ["Ga", 0.1668, 0.8386, 0.002], ["Ga", 0.0023, 0.0061, 0.0006], ["Ga", 0.1669, 0.3398, 0.0006], ["Ga", 0.3393, 0.6747, 0.0014], ["Ga", 0.3326, 0.1658, 0.0012], ["Ga", 0.4992, 0.5033, 0.0012], ["Ga", 0.6667, 0.8363, 0.9989], ["Ga", 0.5023, 0.0027, 0.0012], ["Ga", 0.6688, 0.3372, 0.0015], ["Ga", 0.832, 0.6696, 0.9981], ["Ga", 0.8383, 0.1695, 0.0003], ["N", 0.1707, 0.673, 0.0133], ["N", 0.334, 0.001, 0.0148], ["N", 0.1687, 0.1726, 0.0137], ["N", 0.3339, 0.5051, 0.0141], ["N", 0.5037, 0.8374, 0.015], ["N", 0.498, 0.3341, 0.0136], ["N", 0.6679, 0.6707, 0.013], ["N", 0.8348, 0.0017, 0.0129], ["N", 0.6711, 0.1698, 0.0139], ["N", 0.8337, 0.5057, 0.0145], ["N", 0.9984, 0.8369, 0.0135], ["N", 0.0011, 0.3403, 0.0139], ["Ga", 0.1672, 0.6671, 0.0552], ["Ga", 0.3337, 0.9999, 0.0558], ["Ga", 0.1671, 0.1675, 0.0552], ["Ga", 0.3335, 0.5006, 0.0554], ["Ga", 0.501, 0.8339, 0.0556], ["Ga", 0.4997, 0.3333, 0.0552], ["Ga", 0.6678, 0.6678, 0.0546], ["Ga", 0.8331, 0.9999, 0.0548], ["Ga", 0.6676, 0.1671, 0.0552], ["Ga", 0.8336, 0.5011, 0.0552], ["Ga", 0.9988, 0.8331, 0.055], ["Ga", 0.0, 0.3344, 0.0551], ["N", 0.0, 0.5, 0.0686], ["N", 0.1667, 0.8333, 0.0686], ["N", 0.0, 0.0, 0.0686], ["N", 0.1667, 0.3333, 0.0686], ["N", 0.3333, 0.6667, 0.0686], ["N", 0.3333, 0.1667, 0.0686], ["N", 0.5, 0.5, 0.0686], ["N", 0.6667, 0.8333, 0.0686], ["N", 0.5, 0.0, 0.0686], ["N", 0.6667, 0.3333, 0.0686], ["N", 0.8333, 0.6667, 0.0686], ["N", 0.8333, 0.1667, 0.0686], ["Ga", 0.0, 0.5, 0.1101], ["Ga", 0.1667, 0.8333, 0.1101], ["Ga", 0.0, 0.0, 0.1101], ["Ga", 0.1667, 0.3333, 0.1101], ["Ga", 0.3333, 0.6667, 0.1101], ["Ga", 0.3333, 0.1667, 0.1101], ["Ga", 0.5, 0.5, 0.1101], ["Ga", 0.6667, 0.8333, 0.1101], ["Ga", 0.5, 0.0, 0.1101], ["Ga", 0.6667, 0.3333, 0.1101], ["Ga", 0.8333, 0.6667, 0.1101], ["Ga", 0.8333, 0.1667, 0.1101], ["N", 0.1667, 0.6667, 0.1236], ["N", 0.3333, 1.0, 0.1236], ["N", 0.1667, 0.1667, 0.1236], ["N", 0.3333, 0.5, 0.1236], ["N", 0.5, 0.8333, 0.1236], ["N", 0.5, 0.3333, 0.1236], ["N", 0.6667, 0.6667, 0.1236], ["N", 0.8333, 1.0, 0.1236], ["N", 0.6667, 0.1667, 0.1236], ["N", 0.8333, 0.5, 0.1236], ["N", 0.0, 0.8333, 0.1236], ["N", 1.0, 0.3333, 0.1236], ["Ga", 0.1667, 0.6667, 0.1651], ["Ga", 0.3333, 1.0, 0.1651], ["Ga", 0.1667, 0.1667, 0.1651], ["Ga", 0.3333, 0.5, 0.1651], ["Ga", 0.5, 0.8333, 0.1651], ["Ga", 0.5, 0.3333, 0.1651], ["Ga", 0.6667, 0.6667, 0.1651], ["Ga", 0.8333, 1.0, 0.1651], ["Ga", 0.6667, 0.1667, 0.1651], ["Ga", 0.8333, 0.5, 0.1651], ["Ga", 0.0, 0.8333, 0.1651], ["Ga", 1.0, 0.3333, 0.1651], ["N", 0.0, 0.5, 0.1786], ["N", 0.1667, 0.8333, 0.1786], ["N", 0.0, 0.0, 0.1786], ["N", 0.1667, 0.3333, 0.1786], ["N", 0.3333, 0.6667, 0.1786], ["N", 0.3333, 0.1667, 0.1786], ["N", 0.5, 0.5, 0.1786], ["N", 0.6667, 0.8333, 0.1786], ["N", 0.5, 0.0, 0.1786], ["N", 0.6667, 0.3333, 0.1786], ["N", 0.8333, 0.6667, 0.1786], ["N", 0.8333, 0.1667, 0.1786], ["Ga", 0.0, 0.5, 0.2201], ["Ga", 0.1667, 0.8333, 0.2201], ["Ga", 0.0, 0.0, 0.2201], ["Ga", 0.1667, 0.3333, 0.2201], ["Ga", 0.3333, 0.6667, 0.2201], ["Ga", 0.3333, 0.1667, 0.2201], ["Ga", 0.5, 0.5, 0.2201], ["Ga", 0.6667, 0.8333, 0.2201], ["Ga", 0.5, 0.0, 0.2201], ["Ga", 0.6667, 0.3333, 0.2201], ["Ga", 0.8333, 0.6667, 0.2201], ["Ga", 0.8333, 0.1667, 0.2201], ["N", 0.1667, 0.6667, 0.2337], ["N", 0.3333, 1.0, 0.2337], ["N", 0.1667, 0.1667, 0.2337], ["N", 0.3333, 0.5, 0.2337], ["N", 0.5, 0.8333, 0.2337], ["N", 0.5, 0.3333, 0.2337], ["N", 0.6667, 0.6667, 0.2337], ["N", 0.8333, 1.0, 0.2337], ["N", 0.6667, 0.1667, 0.2337], ["N", 0.8333, 0.5, 0.2337], ["N", 0.0, 0.8333, 0.2337], ["N", 1.0, 0.3333, 0.2337], ["H", 0.3333, 1.0, 0.2553], ["H", 0.1667, 0.1667, 0.2553], ["H", 0.3333, 0.5, 0.2553], ["H", 0.5, 0.8333, 0.2553], ["H", 0.6667, 0.6667, 0.2553], ["H", 0.6667, 0.1667, 0.2553], ["H", 0.8333, 0.5, 0.2553], ["H", 0.0, 0.8333, 0.2553], ["H", 1.0, 0.3333, 0.2553], ["Hf", 0.7796, 0.3903, 0.8161], ["Si", 0.0873, 0.0274, 0.7856], ["O", 0.2379, 0.9778, 0.8586], ["N", 0.3905, 0.2224, 0.7469], ["O", 0.5335, 0.4784, 0.6378], ["O", 0.1768, 0.3599, 0.9617], ["O", 0.0059, 0.9798, 0.854], ["O", 0.4653, 0.6562, 0.6744], ["O", 0.4691, 0.5073, 0.9065], ["O", 0.1955, 0.1376, 0.7087], ["N", 0.6651, 0.333, 0.9614], ["Si", 0.5116, 0.8533, 0.9493], ["O", 0.0094, 0.7437, 0.8473], ["Si", 0.4263, 0.9004, 0.8891], ["N", 0.3133, 0.6986, 0.6325], ["O", 0.0412, 0.0369, 0.9608], ["Si", 0.3797, 0.3377, 0.9021], ["O", 0.013, 0.9807, 0.6345], ["O", 0.7076, 0.5839, 0.693], ["O", 0.3949, 0.0261, 0.9019], ["O", 0.7707, 0.4541, 0.8582], ["O", 0.3131, 0.1092, 0.9624], ["Hf", 0.5465, 0.1728, 0.726], ["O", 0.2935, 0.9717, 0.7196], ["O", 0.0182, 0.5292, 0.8765], ["Si", 0.3386, 0.3108, 0.7702], ["O", 0.476, 0.3016, 0.9228], ["Hf", 0.653, 0.4947, 0.9396], ["Si", 0.2098, 0.4974, 0.7465], ["N", 0.9996, 0.5359, 0.9603], ["Si", 0.3144, 0.2666, 0.6887], ["Si", 0.464, 0.7674, 0.6497], ["Si", 0.6722, 0.0397, 0.8434], ["O", 0.3073, 0.5985, 0.7205], ["O", 0.4584, 0.2654, 0.6794], ["Si", 0.8643, 0.9308, 0.8732], ["O", 0.6285, 0.2324, 0.7972], ["O", 0.6181, 0.6927, 0.8005], ["Hf", 0.8271, 0.3292, 0.8812], ["Si", 0.9915, 0.676, 0.9477], ["N", 0.1298, 0.8081, 0.6332], ["N", 0.498, 0.989, 0.9616], ["O", 0.7135, 0.5228, 0.8102], ["O", 0.05, 0.7007, 0.9137], ["O", 0.1233, 0.8406, 0.9601], ["O", 0.1651, 0.6892, 0.6795], ["Hf", 0.024, 0.1769, 0.9279], ["O", 0.1257, 0.9411, 0.8082], ["O", 0.2746, 0.769, 0.8811], ["N", 0.0105, 0.8502, 0.684], ["O", 0.2025, 0.1922, 0.7879], ["Si", 0.3288, 0.5341, 0.692], ["N", 0.1581, 0.0321, 0.9132], ["Hf", 0.1187, 0.7842, 0.7082], ["O", 0.2074, 0.2399, 0.6634], ["Si", 0.0106, 0.843, 0.6477], ["Si", 0.6419, 0.1056, 0.7827], ["O", 0.5191, 0.9162, 0.6636], ["O", 0.6881, 0.2086, 0.913], ["O", 0.192, 0.6061, 0.7678], ["Si", 0.2511, 0.0762, 0.7353], ["O", 0.0682, 0.2897, 0.6274], ["O", 0.2793, 0.4065, 0.7561], ["O", 0.0287, 0.5282, 0.6333], ["Si", 0.2737, 0.0644, 0.8875], ["O", 0.4962, 0.5086, 0.9618], ["O", 0.7551, 0.1131, 0.6294], ["N", 0.9489, 0.1878, 0.6796], ["O", 0.6464, 0.3183, 0.6346], ["N", 0.7517, 0.9404, 0.85], ["N", 0.7267, 0.3405, 0.7326], ["N", 0.9868, 0.6398, 0.7375], ["O", 0.2281, 0.3136, 0.9134], ["O", 0.3751, 0.4216, 0.7011], ["O", 0.4936, 0.8532, 0.9147], ["O", 0.5924, 0.7669, 0.6308], ["Hf", 0.6798, 0.6778, 0.6621], ["O", 0.4603, 0.4146, 0.7913], ["Hf", 0.5207, 0.1533, 0.9378], ["O", 0.3792, 0.6959, 0.9612], ["O", 0.9588, 0.3087, 0.9115], ["Hf", 0.7404, 0.8908, 0.8076], ["Hf", 0.8852, 0.6352, 0.8782], ["O", 0.8174, 0.7697, 0.8836], ["Si", 0.6153, 0.5521, 0.7898], ["N", 0.6275, 0.9902, 0.8082], ["Hf", 0.7727, 0.5373, 0.729], ["Si", 0.0923, 0.9086, 0.8412], ["Si", 0.1456, 0.6361, 0.8967], ["Hf", 0.9679, 0.0207, 0.6945], ["O", 0.8816, 0.1942, 0.9611], ["N", 0.8352, 0.662, 0.9573], ["O", 0.8993, 0.0538, 0.7288], ["Si", 0.1557, 0.675, 0.6451], ["O", 0.8432, 0.7128, 0.6359], ["O", 0.1123, 0.9807, 0.7538], ["O", 0.7949, 0.1625, 0.7683], ["N", 0.7745, 0.2166, 0.8468], ["O", 0.2138, 0.5684, 0.9158], ["O", 0.3486, 0.2291, 0.8765], ["Si", 0.5062, 0.3141, 0.645], ["Hf", 0.3261, 0.509, 0.9378], ["Si", 0.0221, 0.5339, 0.7591], ["O", 0.5313, 0.0485, 0.7567], ["O", 0.3684, 0.1957, 0.6299], ["Si", 0.0939, 0.2958, 0.6605], ["O", 0.1882, 0.4554, 0.6732], ["N", 0.0344, 0.4052, 0.7388], ["Si", 0.1613, 0.0036, 0.9471], ["O", 0.7694, 0.8877, 0.6761], ["O", 0.5294, 0.9717, 0.8633], ["O", 0.6496, 0.852, 0.9603], ["O", 0.9296, 0.4802, 0.7878], ["O", 0.9027, 0.0366, 0.9004], ["Hf", 0.7279, 0.051, 0.6676], ["O", 0.7937, 0.4823, 0.9124], ["Hf", 0.8536, 0.3448, 0.9436], ["O", 0.9277, 0.9842, 0.7903], ["O", 0.6724, 0.5779, 0.7575], ["O", 0.6773, 0.1226, 0.7021], ["Hf", 0.8604, 0.2186, 0.7294]]}, "structure_after_r2scan": {"lattice_angstrom": [[9.567, 5.524, 0.0], [-9.567, 5.524, 0.0], [0.0, 0.0, 47.199]], "sites_fractional": [["Ga", 0.9986, 0.4983, 0.5946], ["Ga", 0.1607, 0.8279, 0.5943], ["Ga", 0.0005, 0.9976, 0.5964], ["Ga", 0.1532, 0.3265, 0.5937], ["Ga", 0.325, 0.6645, 0.5937], ["Ga", 0.3332, 0.1659, 0.5923], ["Ga", 0.4992, 0.4945, 0.5961], ["Ga", 0.6604, 0.8293, 0.5944], ["Ga", 0.5019, 0.0022, 0.589], ["Ga", 0.6662, 0.3314, 0.5953], ["Ga", 0.8334, 0.6682, 0.5948], ["Ga", 0.8321, 0.1632, 0.5963], ["N", 0.1624, 0.6641, 0.579], ["N", 0.3302, 0.9952, 0.5806], ["N", 0.1642, 0.1637, 0.581], ["N", 0.3302, 0.495, 0.5831], ["N", 0.4973, 0.8323, 0.5802], ["N", 0.5019, 0.3349, 0.5799], ["N", 0.6633, 0.6627, 0.5817], ["N", 0.8321, 0.9948, 0.5822], ["N", 0.6667, 0.1691, 0.5799], ["N", 0.8309, 0.5004, 0.5822], ["N", 0.9967, 0.8323, 0.5802], ["N", 0.9896, 0.3306, 0.5793], ["Ga", 0.1656, 0.6663, 0.5389], ["Ga", 0.3317, 0.9987, 0.5389], ["Ga", 0.1654, 0.1657, 0.5397], ["Ga", 0.3332, 0.4987, 0.5404], ["Ga", 0.4999, 0.8325, 0.5387], ["Ga", 0.5012, 0.3345, 0.5393], ["Ga", 0.6665, 0.6656, 0.54], ["Ga", 0.834, 0.9998, 0.5404], ["Ga", 0.6685, 0.1688, 0.5389], ["Ga", 0.8334, 0.5003, 0.5403], ["Ga", 0.9993, 0.8334, 0.5395], ["Ga", 0.998, 0.3333, 0.5391], ["N", 0.0, 0.5, 0.5259], ["N", 0.1667, 0.8333, 0.5259], ["N", 0.0, 0.0, 0.5259], ["N", 0.1667, 0.3333, 0.5259], ["N", 0.3333, 0.6667, 0.5259], ["N", 0.3333, 0.1667, 0.5259], ["N", 0.5, 0.5, 0.5259], ["N", 0.6667, 0.8333, 0.5259], ["N", 0.5, 0.0, 0.5259], ["N", 0.6667, 0.3333, 0.5259], ["N", 0.8333, 0.6667, 0.5259], ["N", 0.8333, 0.1667, 0.5259], ["Ga", 0.0, 0.5, 0.4844], ["Ga", 0.1667, 0.8333, 0.4844], ["Ga", 0.0, 0.0, 0.4844], ["Ga", 0.1667, 0.3333, 0.4844], ["Ga", 0.3333, 0.6667, 0.4844], ["Ga", 0.3333, 0.1667, 0.4844], ["Ga", 0.5, 0.5, 0.4844], ["Ga", 0.6667, 0.8333, 0.4844], ["Ga", 0.5, 0.0, 0.4844], ["Ga", 0.6667, 0.3333, 0.4844], ["Ga", 0.8333, 0.6667, 0.4844], ["Ga", 0.8333, 0.1667, 0.4844], ["N", 0.1667, 0.6667, 0.4708], ["N", 0.3333, 1.0, 0.4708], ["N", 0.1667, 0.1667, 0.4708], ["N", 0.3333, 0.5, 0.4708], ["N", 0.5, 0.8333, 0.4708], ["N", 0.5, 0.3333, 0.4708], ["N", 0.6667, 0.6667, 0.4708], ["N", 0.8333, 1.0, 0.4708], ["N", 0.6667, 0.1667, 0.4708], ["N", 0.8333, 0.5, 0.4708], ["N", 0.0, 0.8333, 0.4708], ["N", 1.0, 0.3333, 0.4708], ["Ga", 0.1667, 0.6667, 0.4294], ["Ga", 0.3333, 1.0, 0.4294], ["Ga", 0.1667, 0.1667, 0.4294], ["Ga", 0.3333, 0.5, 0.4294], ["Ga", 0.5, 0.8333, 0.4294], ["Ga", 0.5, 0.3333, 0.4294], ["Ga", 0.6667, 0.6667, 0.4294], ["Ga", 0.8333, 1.0, 0.4294], ["Ga", 0.6667, 0.1667, 0.4294], ["Ga", 0.8333, 0.5, 0.4294], ["Ga", 0.0, 0.8333, 0.4294], ["Ga", 1.0, 0.3333, 0.4294], ["N", 0.0, 0.5, 0.4158], ["N", 0.1667, 0.8333, 0.4158], ["N", 0.0, 0.0, 0.4158], ["N", 0.1667, 0.3333, 0.4158], ["N", 0.3333, 0.6667, 0.4158], ["N", 0.3333, 0.1667, 0.4158], ["N", 0.5, 0.5, 0.4158], ["N", 0.6667, 0.8333, 0.4158], ["N", 0.5, 0.0, 0.4158], ["N", 0.6667, 0.3333, 0.4158], ["N", 0.8333, 0.6667, 0.4158], ["N", 0.8333, 0.1667, 0.4158], ["Ga", 0.0, 0.5, 0.3744], ["Ga", 0.1667, 0.8333, 0.3744], ["Ga", 0.0, 0.0, 0.3744], ["Ga", 0.1667, 0.3333, 0.3744], ["Ga", 0.3333, 0.6667, 0.3744], ["Ga", 0.3333, 0.1667, 0.3744], ["Ga", 0.5, 0.5, 0.3744], ["Ga", 0.6667, 0.8333, 0.3744], ["Ga", 0.5, 0.0, 0.3744], ["Ga", 0.6667, 0.3333, 0.3744], ["Ga", 0.8333, 0.6667, 0.3744], ["Ga", 0.8333, 0.1667, 0.3744], ["N", 0.1667, 0.6667, 0.3608], ["N", 0.3333, 1.0, 0.3608], ["N", 0.1667, 0.1667, 0.3608], ["N", 0.3333, 0.5, 0.3608], ["N", 0.5, 0.8333, 0.3608], ["N", 0.5, 0.3333, 0.3608], ["N", 0.6667, 0.6667, 0.3608], ["N", 0.8333, 1.0, 0.3608], ["N", 0.6667, 0.1667, 0.3608], ["N", 0.8333, 0.5, 0.3608], ["N", 0.0, 0.8333, 0.3608], ["N", 1.0, 0.3333, 0.3608], ["H", 0.3333, 1.0, 0.3392], ["H", 0.1667, 0.1667, 0.3392], ["H", 0.3333, 0.5, 0.3392], ["H", 0.5, 0.8333, 0.3392], ["H", 0.6667, 0.6667, 0.3392], ["H", 0.6667, 0.1667, 0.3392], ["H", 0.8333, 0.5, 0.3392], ["H", 0.0, 0.8333, 0.3392], ["H", 1.0, 0.3333, 0.3392], ["Ga", 0.0031, 0.5059, 0.9998], ["Ga", 0.169, 0.8366, 0.0017], ["Ga", 0.0045, 0.004, 0.0001], ["Ga", 0.1686, 0.3374, 0.0001], ["Ga", 0.3413, 0.6723, 0.0011], ["Ga", 0.3342, 0.1639, 0.0009], ["Ga", 0.5019, 0.5018, 0.0008], ["Ga", 0.6688, 0.8348, 0.999], ["Ga", 0.503, 0.9998, 0.0009], ["Ga", 0.6711, 0.3349, 0.0008], ["Ga", 0.8342, 0.6675, 0.9975], ["Ga", 0.8396, 0.1675, 0.0004], ["N", 0.1729, 0.6717, 0.0132], ["N", 0.3353, 0.9993, 0.0148], ["N", 0.1702, 0.1706, 0.0135], ["N", 0.3358, 0.5031, 0.0138], ["N", 0.5052, 0.8352, 0.015], ["N", 0.5001, 0.3323, 0.0134], ["N", 0.6703, 0.6693, 0.0129], ["N", 0.8373, 0.0001, 0.0129], ["N", 0.672, 0.1674, 0.0139], ["N", 0.8354, 0.5039, 0.0143], ["N", 0.0008, 0.8355, 0.0133], ["N", 0.0034, 0.3385, 0.0138], ["Ga", 0.1674, 0.6671, 0.055], ["Ga", 0.3338, 0.9997, 0.0556], ["Ga", 0.1672, 0.1674, 0.055], ["Ga", 0.3336, 0.5003, 0.0551], ["Ga", 0.501, 0.8337, 0.0555], ["Ga", 0.5001, 0.3332, 0.0549], ["Ga", 0.668, 0.6676, 0.0544], ["Ga", 0.8335, 0.9997, 0.0547], ["Ga", 0.6676, 0.1669, 0.055], ["Ga", 0.8335, 0.5009, 0.0549], ["Ga", 0.9989, 0.8329, 0.0548], ["Ga", 0.0004, 0.3344, 0.0549], ["N", 0.0, 0.5, 0.0686], ["N", 0.1667, 0.8333, 0.0686], ["N", 0.0, 0.0, 0.0686], ["N", 0.1667, 0.3333, 0.0686], ["N", 0.3333, 0.6667, 0.0686], ["N", 0.3333, 0.1667, 0.0686], ["N", 0.5, 0.5, 0.0686], ["N", 0.6667, 0.8333, 0.0686], ["N", 0.5, 0.0, 0.0686], ["N", 0.6667, 0.3333, 0.0686], ["N", 0.8333, 0.6667, 0.0686], ["N", 0.8333, 0.1667, 0.0686], ["Ga", 0.0, 0.5, 0.1101], ["Ga", 0.1667, 0.8333, 0.1101], ["Ga", 0.0, 0.0, 0.1101], ["Ga", 0.1667, 0.3333, 0.1101], ["Ga", 0.3333, 0.6667, 0.1101], ["Ga", 0.3333, 0.1667, 0.1101], ["Ga", 0.5, 0.5, 0.1101], ["Ga", 0.6667, 0.8333, 0.1101], ["Ga", 0.5, 0.0, 0.1101], ["Ga", 0.6667, 0.3333, 0.1101], ["Ga", 0.8333, 0.6667, 0.1101], ["Ga", 0.8333, 0.1667, 0.1101], ["N", 0.1667, 0.6667, 0.1236], ["N", 0.3333, 1.0, 0.1236], ["N", 0.1667, 0.1667, 0.1236], ["N", 0.3333, 0.5, 0.1236], ["N", 0.5, 0.8333, 0.1236], ["N", 0.5, 0.3333, 0.1236], ["N", 0.6667, 0.6667, 0.1236], ["N", 0.8333, 1.0, 0.1236], ["N", 0.6667, 0.1667, 0.1236], ["N", 0.8333, 0.5, 0.1236], ["N", 0.0, 0.8333, 0.1236], ["N", 1.0, 0.3333, 0.1236], ["Ga", 0.1667, 0.6667, 0.1651], ["Ga", 0.3333, 1.0, 0.1651], ["Ga", 0.1667, 0.1667, 0.1651], ["Ga", 0.3333, 0.5, 0.1651], ["Ga", 0.5, 0.8333, 0.1651], ["Ga", 0.5, 0.3333, 0.1651], ["Ga", 0.6667, 0.6667, 0.1651], ["Ga", 0.8333, 1.0, 0.1651], ["Ga", 0.6667, 0.1667, 0.1651], ["Ga", 0.8333, 0.5, 0.1651], ["Ga", 0.0, 0.8333, 0.1651], ["Ga", 1.0, 0.3333, 0.1651], ["N", 0.0, 0.5, 0.1786], ["N", 0.1667, 0.8333, 0.1786], ["N", 0.0, 0.0, 0.1786], ["N", 0.1667, 0.3333, 0.1786], ["N", 0.3333, 0.6667, 0.1786], ["N", 0.3333, 0.1667, 0.1786], ["N", 0.5, 0.5, 0.1786], ["N", 0.6667, 0.8333, 0.1786], ["N", 0.5, 0.0, 0.1786], ["N", 0.6667, 0.3333, 0.1786], ["N", 0.8333, 0.6667, 0.1786], ["N", 0.8333, 0.1667, 0.1786], ["Ga", 0.0, 0.5, 0.2201], ["Ga", 0.1667, 0.8333, 0.2201], ["Ga", 0.0, 0.0, 0.2201], ["Ga", 0.1667, 0.3333, 0.2201], ["Ga", 0.3333, 0.6667, 0.2201], ["Ga", 0.3333, 0.1667, 0.2201], ["Ga", 0.5, 0.5, 0.2201], ["Ga", 0.6667, 0.8333, 0.2201], ["Ga", 0.5, 0.0, 0.2201], ["Ga", 0.6667, 0.3333, 0.2201], ["Ga", 0.8333, 0.6667, 0.2201], ["Ga", 0.8333, 0.1667, 0.2201], ["N", 0.1667, 0.6667, 0.2337], ["N", 0.3333, 1.0, 0.2337], ["N", 0.1667, 0.1667, 0.2337], ["N", 0.3333, 0.5, 0.2337], ["N", 0.5, 0.8333, 0.2337], ["N", 0.5, 0.3333, 0.2337], ["N", 0.6667, 0.6667, 0.2337], ["N", 0.8333, 1.0, 0.2337], ["N", 0.6667, 0.1667, 0.2337], ["N", 0.8333, 0.5, 0.2337], ["N", 0.0, 0.8333, 0.2337], ["N", 1.0, 0.3333, 0.2337], ["H", 0.3333, 1.0, 0.2553], ["H", 0.1667, 0.1667, 0.2553], ["H", 0.3333, 0.5, 0.2553], ["H", 0.5, 0.8333, 0.2553], ["H", 0.6667, 0.6667, 0.2553], ["H", 0.6667, 0.1667, 0.2553], ["H", 0.8333, 0.5, 0.2553], ["H", 0.0, 0.8333, 0.2553], ["H", 1.0, 0.3333, 0.2553], ["Hf", 0.7718, 0.368, 0.8155], ["Si", 0.0779, 0.0052, 0.7844], ["O", 0.2425, 0.9684, 0.8579], ["N", 0.379, 0.2035, 0.7461], ["O", 0.5257, 0.4646, 0.6374], ["O", 0.1822, 0.3519, 0.9612], ["O", 0.0105, 0.9679, 0.8534], ["O", 0.454, 0.6336, 0.6739], ["O", 0.4755, 0.4979, 0.906], ["O", 0.1867, 0.1173, 0.7065], ["N", 0.6694, 0.3263, 0.9607], ["Si", 0.5133, 0.8467, 0.9494], ["O", 0.0146, 0.7324, 0.8465], ["Si", 0.4297, 0.8904, 0.8889], ["N", 0.3078, 0.6879, 0.6325], ["O", 0.044, 0.0302, 0.9602], ["Si", 0.3836, 0.3284, 0.9015], ["O", 0.0062, 0.9664, 0.6349], ["O", 0.6946, 0.5594, 0.6923], ["O", 0.3992, 0.0171, 0.9013], ["O", 0.778, 0.4393, 0.8575], ["O", 0.3155, 0.1042, 0.9626], ["Hf", 0.5365, 0.1502, 0.7263], ["O", 0.287, 0.9545, 0.7187], ["O", 0.0237, 0.519, 0.8768], ["Si", 0.3273, 0.2909, 0.7696], ["O", 0.477, 0.2913, 0.9228], ["Hf", 0.6571, 0.489, 0.9382], ["Si", 0.2015, 0.4799, 0.7463], ["N", 0.0035, 0.5294, 0.9601], ["Si", 0.3073, 0.2484, 0.6871], ["Si", 0.4566, 0.7498, 0.6502], ["Si", 0.6746, 0.0221, 0.8431], ["O", 0.2961, 0.5792, 0.7197], ["O", 0.4543, 0.2514, 0.6788], ["Si", 0.8688, 0.9169, 0.8727], ["O", 0.6165, 0.2068, 0.7983], ["O", 0.6055, 0.6664, 0.8009], ["Hf", 0.8312, 0.3136, 0.8801], ["Si", 0.9948, 0.6688, 0.9474], ["N", 0.1231, 0.7954, 0.6332], ["N", 0.4962, 0.9809, 0.9615], ["O", 0.702, 0.4974, 0.8102], ["O", 0.0551, 0.6922, 0.9135], ["O", 0.1261, 0.8343, 0.96], ["O", 0.1562, 0.6719, 0.6795], ["Hf", 0.0297, 0.1669, 0.9269], ["O", 0.1278, 0.9288, 0.8071], ["O", 0.2783, 0.7598, 0.8809], ["N", 0.0006, 0.8289, 0.6843], ["O", 0.1862, 0.1718, 0.786], ["Si", 0.3163, 0.5121, 0.6915], ["N", 0.1647, 0.0256, 0.9129], ["Hf", 0.11, 0.7646, 0.7084], ["O", 0.2099, 0.2296, 0.6605], ["Si", 0.0023, 0.8275, 0.648], ["Si", 0.635, 0.0843, 0.7834], ["O", 0.512, 0.8957, 0.6653], ["O", 0.6925, 0.2004, 0.9125], ["O", 0.1833, 0.5895, 0.7671], ["Si", 0.2421, 0.0585, 0.7338], ["O", 0.053, 0.266, 0.6266], ["O", 0.2752, 0.3932, 0.7559], ["O", 0.024, 0.5161, 0.6327], ["Si", 0.2787, 0.0554, 0.8868], ["O", 0.502, 0.5038, 0.9616], ["O", 0.737, 0.089, 0.6291], ["N", 0.9445, 0.1629, 0.6792], ["O", 0.6514, 0.3181, 0.6346], ["N", 0.7521, 0.9208, 0.8498], ["N", 0.7154, 0.3189, 0.7331], ["N", 0.9745, 0.6175, 0.7367], ["O", 0.2326, 0.3066, 0.9125], ["O", 0.362, 0.3996, 0.7008], ["O", 0.4967, 0.8449, 0.9149], ["O", 0.5845, 0.7515, 0.6307], ["Hf", 0.6709, 0.6601, 0.6626], ["O", 0.4472, 0.3882, 0.7917], ["Hf", 0.5261, 0.1465, 0.9371], ["O", 0.3829, 0.6883, 0.9613], ["O", 0.9633, 0.2977, 0.9113], ["Hf", 0.7313, 0.8641, 0.8077], ["Hf", 0.8909, 0.622, 0.8773], ["O", 0.8244, 0.7574, 0.8836], ["Si", 0.6023, 0.5258, 0.7901], ["N", 0.624, 0.9682, 0.8084], ["Hf", 0.7605, 0.5147, 0.7289], ["Si", 0.097, 0.8974, 0.8403], ["Si", 0.1507, 0.6272, 0.8967], ["Hf", 0.9546, 0.9962, 0.6961], ["O", 0.8818, 0.1888, 0.9616], ["N", 0.8383, 0.6552, 0.9569], ["O", 0.8836, 0.0314, 0.7296], ["Si", 0.1495, 0.6624, 0.645], ["O", 0.8356, 0.6991, 0.6358], ["O", 0.1012, 0.961, 0.7519], ["O", 0.7902, 0.149, 0.7695], ["N", 0.7774, 0.1995, 0.8461], ["O", 0.2199, 0.561, 0.9159], ["O", 0.3547, 0.2203, 0.8759], ["Si", 0.5063, 0.3035, 0.6449], ["Hf", 0.3321, 0.5008, 0.9375], ["Si", 0.0129, 0.5148, 0.7585], ["O", 0.5273, 0.0281, 0.7567], ["O", 0.3757, 0.1778, 0.6292], ["Si", 0.0862, 0.273, 0.6597], ["O", 0.1769, 0.4341, 0.6722], ["N", 0.0265, 0.3857, 0.7387], ["Si", 0.1658, 0.9974, 0.9469], ["O", 0.7583, 0.8668, 0.677], ["O", 0.534, 0.9595, 0.8634], ["O", 0.6527, 0.848, 0.9604], ["O", 0.921, 0.4601, 0.7872], ["O", 0.9088, 0.026, 0.8995], ["Hf", 0.7199, 0.0321, 0.6681], ["O", 0.7965, 0.4747, 0.9121], ["Hf", 0.8594, 0.3383, 0.9429], ["O", 0.9163, 0.952, 0.7896], ["O", 0.6581, 0.5517, 0.7576], ["O", 0.6725, 0.1071, 0.7021], ["Hf", 0.8509, 0.1999, 0.7305]]}, "definitions": "The barrier for holes is the channel's valence edge less the insulator's, and that for electrons is the insulator's conduction edge less the channel's. By our own rule, the glass's valence edge passes over one filled level for every 20 anions, which in oxides usually puts it 0.2 to 0.7 eV under the highest, and with nitrogen can put it further. Its conduction edge passes over up to as many empty levels that are spread over fewer than ten atoms.", "run_times": ["r²SCAN and HSE06 on the channel's crystal (4 atoms): 11 s on 16 vCPUs (Intel Xeon).", "melt, quench and vibrations of the glass with PET-MAD, 6 runs (113 atoms): 1,573 to 2,464 s each on 4 vCPUs (AMD EPYC, Intel Xeon).", "r²SCAN relaxation of the glass in the DFT code, 6 runs (113 atoms): 252 to 396 s each on 16 vCPUs (AMD EPYC).", "levels of the glass in the DFT code, once with HSE06 and twice with dielectric-dependent PBE0, 6 runs (113 atoms): 564 to 727 s each on 16 vCPUs (AMD EPYC, Intel Xeon).", "melt and quench of the insulator on the channel with PET-MAD, 10 runs (289 atoms): 620 to 1,483 s each on 16 vCPUs (AMD EPYC, Intel Xeon).", "r²SCAN relaxation of the stack in the DFT code, 10 runs (379 atoms): 554 to 1,099 s each on 16 vCPUs (AMD EPYC, Intel Xeon)."]}